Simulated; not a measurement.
{"formula": "Sr(OH)2", "space_group": "Pnma", "property": "relaxed structure and ground state", "method": {"name": "RPBE", "program": "dft", "in_general": "The crystal is relaxed with density functional theory in a plane-wave PAW code, using RPBE, a GGA functional, with spin. DFT starts from a learned potential's guess (PET-MAD or PET-OMat) where that lies near the starting structure, and from the starting structure too where the guess goes far. A few collinear magnetic orders are tried wherever a moment survives, and the relaxation keeps the starting symmetry unless such an order lowers it. All this is at 0 K, for perfectly ordered crystals, without zero-point energy, spin–orbit coupling, a Hubbard U or long-range dispersion forces."}, "values": {"volume_Å3_per_atom": 15.03, "density_g_per_cm3": 2.69, "formation_energy_eV_per_atom": -1.725, "band_gap_eV": 3.66, "least_direct_gap_eV": 3.66, "magnetic_order": "none"}, "structure": {"cell": {"a": 12.836, "b": 3.946, "c": 5.935}, "sites": [["Sr", "4c", 0.1364, 0.25, 0.0266], ["O", "4c", 0.4619, 0.25, 0.7108], ["O", "4c", 0.3004, 0.25, 0.2741], ["H", "4c", 0.3535, 0.25, 0.1577], ["H", "4c", 0.4772, 0.25, 0.8704]], "relaxed_in": "RPBE", "starting_structure": "a calculated one from the Materials Project", "before_relaxation": {"space_group": "Pnma", "cell": {"a": 9.838, "b": 3.913, "c": 6.011}, "sites": [["Sr", "4c", 0.1595, 0.25, 0.1024], ["O", "4c", 0.3752, 0.25, 0.8731], ["O", "4c", 0.3937, 0.25, 0.3457], ["H", "4c", 0.4079, 0.25, 0.1849], ["H", "4c", 0.4735, 0.25, 0.8713]]}}, "notes_on_the_results": {"notes": ["Relaxed Sr(OH)₂: space group Pnma, 20 atoms in the primitive cell, 15.03 Å³ per atom, 2.69 g/cm³", "Neighbours: Sr has 6 O at 2.57 to 2.65 Å [SrO₆ octahedron, angles 79 to 100°]. O1 has 1 H at 0.97 Å and 3 Sr (2 at 2.58 and 1 at 2.65 Å). O2 has 1 H at 0.97 Å and 3 Sr (1 at 2.57 and 2 at 2.61 Å). H1 has 1 O at 0.97 Å, and faces 1 O at 2.99 Å (O–H···O 163°, beyond van der Waals contact). H2 has 1 O at 0.97 Å. The shortest Sr–Sr distance is 3.95 Å.", "DFT ends in this structure from a learned potential's guess, which lay near the starting structure.", "Formation energy: −1.725 eV per atom, from fcc Sr (space group Fm-3m, ferromagnetic in RPBE, unlike the real metal), O₂ molecules and H₂ molecules.", "Magnetism: no moments survive from a start with parallel spins.", "Band gap (RPBE): 3.66 eV, direct, at Γ."]}, "run_times": {"this_calculation": ["RPBE single point, 2 runs (20 atoms): 6 s (40 k-points, spin-polarised) and 9 s (140 k-points) on 4 vCPUs (AMD EPYC).", "RPBE relaxation, 2 runs (20 atoms): 5 s (32 k-points, 2 steps) and 19 s (40 k-points, 19 steps) on 4 vCPUs (AMD EPYC).", "RPBE single point with band energies (20 atoms, 32 k-points, bands at 78 k-points): 11 s on 16 vCPUs (Intel Xeon).", "RPBE single point with band energies (20 atoms, 32 k-points, bands at 4 k-points): 5 s on 4 vCPUs (AMD EPYC).", "Together these used 5.9 vCPU-minutes."]}}